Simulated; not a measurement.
{"formula": "ZrCo4Ag", "space_group": "F-43m", "property": "Bader charges", "method": {"name": "r²SCAN, with Bader's analysis of the density", "program": "our DFT code", "known_error": "In our tests on over 100 crystals, our DFT code's and VASP's mean charges of an element differed by 0.01 e in the median, and by about 0.3 e at most, in perchlorates, where our DFT code's match a calculation with all the electrons."}, "notes": ["A Bader charge is not an oxidation state: in a salt it's usually smaller, and in an alloy it also counts how the atoms share the space.", "Our own script averages the atoms' charges, and gives any maximum of the density on a bond between two like atoms of a non-metal or metalloid to those atoms.", "Electrons between the atoms, as in an electride, count as an atom's unless the density has a maximum there.", "The remaining notes are on the crystal's structure and ground state.", "r²SCAN puts the magnetic metals Cr, Fe and Co too low in energy beside many of their compounds, so one that has been made can seem unstable, most of all where that element is among its competing phases.", "r²SCAN can give a metal moments that are too large, or that the real one lacks, and can choose the wrong order."], "values": {"mean_charges_e": {"Zr": 1.6, "Co": -0.3, "Ag": -0.39}, "mean_basin_volumes_Å3": {"Zr": 13.1, "Co": 12.7, "Ag": 16.9}}, "structure": {"cell": {"a": 6.858}, "sites": [["Zr", "4a", 0, 0, 0], ["Co", "16e", 0.6257, 0.6257, 0.6257], ["Ag", "4c", 0.25, 0.25, 0.25]], "relaxed_in": "r²SCAN", "starting_structure": "a calculated one from the Alexandria database"}, "ground_state": {"method": "r²SCAN", "program": "our DFT code", "energy_above_hull_meV_per_atom": 80, "magnetic_order": "ferromagnetic"}, "run_times": {"this_property": ["Our DFT code, r²SCAN single point with Bader charges (6 atoms, 10×10×10 k-mesh, spin-polarised): 64 s on 4 vCPUs (Intel Xeon)."]}}